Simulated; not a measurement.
{"formula": "Tl2IrF6", "space_group": "P-3m1", "property": "band gap", "method": {"name": "HSE06, without phonons or spin–orbit coupling", "program": "The DFT code (and the DFT code for the ground state's spin–orbit coupling)", "known_error": "In our one test on a magnet of a 4d or 5d metal HSE06's gap was about 2 eV wider than the measured one, and in 44 magnetic insulators of 3d metals it missed by 0.7 eV on average."}, "notes": ["Whether the gap is direct is judged in the zone of the magnetic cell, which is twice as large as the crystal's primitive cell and folds its bands.", "Spin–orbit coupling, which is left out, may change this gap.", "HSE06 with spin–orbit coupling isn't set up here for magnets.", "An atomic sphere holds only a third to three quarters of a 4d or 5d ion's spin.", "The remaining notes are on the crystal's structure and ground state.", "The ground state's two gaps alone don't show whether spin–orbit coupling has inverted the bands.", "The magnetic orders were compared without spin–orbit coupling, which is strong on Ir, and can change which is lowest.", "r²SCAN can choose the wrong magnetic order, or give one to a crystal that really has none."], "values": {"band_gap_eV": 1.96, "gap_type": "indirect", "least_direct_gap_eV": 2.05, "band_gap_with_spin_orbit_eV": null, "sizes_of_the_largest_moments_within_atomic_spheres_μB": {"Ir": 0.54}}, "structure": {"cell": {"a": 5.969, "c": 4.771}, "sites": [["Tl", "2d", "1/3", "2/3", 0.2916], ["Ir", "1a", 0, 0, 0], ["F", "6i", 0.1577, 0.8423, 0.7758]], "relaxed_in": "r²SCAN", "starting_structure": "a calculated one, made by putting other elements into a structure from the Materials Project or the Crystallography Open Database and relaxing it with the learned potential PET-OMat"}, "ground_state": {"method": "r²SCAN", "program": "The DFT code, and the DFT code for spin–orbit coupling, in r²SCAN's locally collinear form", "energy_above_hull_meV_per_atom": 0, "band_gap_eV": 0.54, "band_gap_with_spin_orbit_eV": 0.75, "magnetic_order": "antiferromagnetic"}, "notes_on_the_results": {"notes": ["The remaining notes are on the crystal's structure and ground state.", "Spin–orbit coupling takes the ground state's largest spin moment from 0.52 to 0.06 μB.", "The two runs' gaps are 0.75 eV with the coupling and 0.56 eV without it. The gap with the coupling is given as it stands, so its difference from the ground state's own gap includes the change of PAW data.", "With spin–orbit coupling, Ir's spin density can point many ways within each atom, and r²SCAN has no unique form for that. The run with it takes the locally collinear form, which follows the spin's direction at each point. The gap and Ir's spin can depend strongly on that choice, and on the code. The projected form, which is the DFT code's default and takes only the spin along one axis, tends to give narrower gaps, and the multicollinear form wider ones. None is known to be the most accurate."]}, "run_times": {"this_property": ["HSE06 single point with band energies (18 atoms, 30 k-points, bands at 7 k-points, spin-polarised): 86 s on 16 vCPUs (AMD EPYC)."]}}